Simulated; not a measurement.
{"formula": "SrLaFeO4", "space_group": "I4mm", "property": "electronic permittivity and Born charges", "method": {"name": "HSE06 perturbation theory, with the ions held, on the structure from r²SCAN+U (U = 2.5 eV on Fe), in its magnetic order and averaged over that order's domains", "program": "dft", "known_error": "In our tests of HSE06 on 15 magnetic insulators, beside four in which it gave no value or didn't finish, the electronic permittivity was typically 6% from the measured one, and no crystal's mean error was much over 10%, except in two compounds of Eu, whose values were 20 and 51% too high."}, "notes": ["The indices and the reflectance, at normal incidence, hold well below the gap and above the vibrations, and the polarisability is by Clausius and Mossotti's relation. A single permittivity is a mean over directions, and the single index and the reflectance follow from the mean electronic permittivity. The principal indices are listed lowest first, and the birefringence is their spread.", "Tensors have x along a and y in the plane of a and b, and a Born tensor is that of the atom at its site's listed position, with a row for each direction of the field. An element's sites are numbered in the structure's order.", "The structure's stability wasn't tested in HSE06.", "The remaining notes are on the crystal's structure and ground state.", "In our tests on oxides, the gap in r²SCAN with a U missed measured ones by 0.5 eV on average, and was about as often too wide as too narrow.", "r²SCAN+U can choose the wrong magnetic order, or give one to a crystal that really has none."], "structure": {"cell": {"a": 3.885, "c": 12.613}, "sites": [["Sr", "2a", 0, 0, 0], ["La", "2a", 0, 0, 0.2836], ["Fe", "2a", 0, 0, 0.6361], ["O", "2a", 0, 0, 0.4713], ["O", "2a", 0, 0, 0.8092], ["O", "4b", 0, 0.5, 0.1477]], "relaxed_in": "r²SCAN+U (U = 2.5 eV on Fe)", "starting_structure": "a calculated one from the Materials Project"}, "values": {"electronic_permittivity": 4.58, "refractive_index": 2.14, "principal_refractive_indices": [2.138, 2.142, 2.142], "birefringence": 0.004, "reflectance_below_the_gap": 0.132, "electronic_polarisability_Å3_per_formula_unit": 12.4, "electronic_permittivity_tensor": [[4.59, 0, 0], [0, 4.59, 0], [0, 0, 4.57]], "born_charges_e": [{"site": "Sr", "mean": 2.49, "tensor": [[2.35, 0, 0], [0, 2.35, 0], [0, 0, 2.79]]}, {"site": "La", "mean": 4.07, "tensor": [[3.89, 0, 0], [0, 3.89, 0], [0, 0, 4.42]]}, {"site": "Fe", "mean": 3.95, "tensor": [[4.14, 0, 0], [0, 4.14, 0], [0, 0, 3.56]]}, {"site": "O1", "mean": -2.6, "tensor": [[-1.9, 0, 0], [0, -1.9, 0], [0, 0, -4.01]]}, {"site": "O2", "mean": -2.61, "tensor": [[-2.53, 0, 0], [0, -2.53, 0], [0, 0, -2.76]]}, {"site": "O3", "mean": -2.65, "tensor": [[-3.67, 0, 0], [0, -2.29, 0], [0, 0, -2.0]]}]}, "ground_state": {"method": "r²SCAN+U", "program": "dft", "energy_above_hull_meV_per_atom": 11, "magnetic_order": "antiferromagnetic"}, "notes_on_the_results": {"notes": ["The remaining notes are on the crystal's structure and ground state.", "The crystal lies 11 meV per atom above another structure of this formula, one from our own calculations in space group P4/nmm."]}, "run_times": {"this_property": ["HSE06 single point (14 atoms, 36 k-points, spin-polarised): 28 s on 16 vCPUs (AMD EPYC).", "HSE06 DFPT permittivity and Born charges with their ground state (14 atoms, 36 k-points, further k-points of its own for the field's response, spin-polarised): 4.2 min on 32 vCPUs (AMD EPYC).", "Together these used 2.4 vCPU-hours."]}}